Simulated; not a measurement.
{"formula": "RbY(TeO3)2", "space_group": "Pnma", "property": "the gap, split-off energies, and Rashba and valley splittings of an insulator", "method": {"name": "a study of the band edges with spin–orbit coupling, starting from the crystal as relaxed in r²SCAN", "program": "dft", "settings": {"functional": "r2SCAN"}, "run_in": "r²SCAN with spin–orbit coupling", "as_run": ["The DFT code calculated the crystal again in r²SCAN with spin–orbit coupling, self-consistently and with no atom moved."], "in_general": "The DFT code finds the band edges self-consistently with spin–orbit coupling, on the ground state's structure. A Rashba or other linear coefficient is half the slope at which the spins' branches part, from where time reversal joins them. In r²SCAN, split-off energies lie typically 5% under the measurements in Carrier and Wei (arXiv:cond-mat/0403409). One giant Rashba splitting matches Sakano's photoemission (arXiv:1205.3005). The gaps are too narrow. The DFT code gives the levels and spins. Our own scripts take their differences and slopes, and take the crystal field out of a split-off energy by Hopfield's model."}, "notes": ["The DFT code calculated the crystal again in r²SCAN with spin–orbit coupling, self-consistently and with no atom moved.", "The crystal has an inversion, which with time reversal keeps every level twofold, so no band's spins are split."], "structure": {"cell": {"a": 13.821, "b": 6.062, "c": 8.679}, "sites": [["Rb", "4c", 0.1338, 0.25, 0.0045], ["Y", "4c", 0.4073, 0.25, 0.7875], ["Te", "4c", 0.1954, 0.25, 0.506], ["Te", "4c", 0.4232, 0.25, 0.2165], ["O", "4c", 0.3273, 0.25, 0.5571], ["O", "4c", 0.4778, 0.25, 0.0203], ["O", "8d", 0.0081, 0.5143, 0.8003], ["O", "8d", 0.1985, 0.0131, 0.3691]], "relaxed_in": "r²SCAN", "starting_structure": "a measured one from the Crystallography Open Database"}, "values": {"band_gap_with_spin–orbit_coupling_in_r²SCAN_in_eV": 3.49, "split-off_energy_of_the_valence_edge_in_r²SCAN_in_eV": null, "spin_splitting_at_the_valence_edge_in_r²SCAN_in_meV": 0, "linear_coefficient_of_the_valence_edge's_spin_splitting_in_r²SCAN_in_eV_Å": 0, "share_of_Rashba's_pattern_in_the_valence_edge's_spins_in_r²SCAN_in_%": 0, "share_of_the_valence_edge's_spins_on_one_axis_in_r²SCAN_in_%": null, "overall_share_of_the_valence_edge's_spins_on_one_axis_in_r²SCAN_in_%": null, "split-off_energy_of_the_conduction_edge_in_r²SCAN_in_eV": null, "spin_splitting_at_the_conduction_edge_in_r²SCAN_in_meV": 0, "linear_coefficient_of_the_conduction_edge's_spin_splitting_in_r²SCAN_in_eV_Å": 0, "share_of_Rashba's_pattern_in_the_conduction_edge's_spins_in_r²SCAN_in_%": 0, "share_of_the_conduction_edge's_spins_on_one_axis_in_r²SCAN_in_%": null, "overall_share_of_the_conduction_edge's_spins_on_one_axis_in_r²SCAN_in_%": null, "valley_splitting_of_the_valence_edge_in_r²SCAN_in_meV": 0}, "notes_on_the_results": {"notes": ["Band gap with the coupling: 3.49 eV, direct, at Γ, against 3.50 eV without it.", "Without the coupling, neither edge is a threefold level that lies clear of the other bands, so no split-off energy is given."]}, "run_times": {"this_calculation": ["r²SCAN+SOC single point with band energies (40 atoms, 12 k-points, with a search for the band edges over many further k-points): 53 s on 16 vCPUs (AMD EPYC)."]}}